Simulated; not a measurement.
{"formula": "CaWN3", "space_group": "C2/m", "property": "effective masses", "method": {"name": "r²SCAN without spin–orbit coupling or phonons, as the bare bands' conductivity masses, averaged over each edge's carriers at 300 K", "program": "The DFT code and BoltzTraP2 26.3.1", "known_error": "In our tests against HSE06 with spin–orbit coupling, r²SCAN's mean masses were 8% off for the electrons of 12 semiconductors and 13% off for the holes of nine, which were mostly too light."}, "notes": ["A carrier's mass is the harmonic mean over directions.", "The distance to the next band is the least at one k-point, among the states within 0.1 eV of the edge.", "Coordinates of k are in the reciprocal axes of the conventional cell.", "The remaining notes are on the crystal's structure and ground state.", "The gap in r²SCAN is typically 20 to 30% too narrow, by our tests."], "structure": {"cell": {"a": 12.106, "b": 3.712, "c": 6.383, "beta": 103.8}, "sites": [["Ca", "4i", 0.1237, 0, 0.3334], ["W", "4i", 0.3516, 0, 0.1374], ["N", "4i", 0.178, 0, 0.981], ["N", "4i", 0.3449, 0, 0.4119], ["N", "4i", 0.4914, 0, 0.8851]], "relaxed_in": "r²SCAN", "starting_structure": "a calculated one from the Open Quantum Materials Database"}, "values": {"electron_mass_mₑ": 0.87, "electron_masses_by_direction_mₑ": {"at 13° from a": 0.59, "along b": 0.75, "at 13° from the normal to the ab plane": 2.4}, "electron_density_of_states_mass_mₑ": 1.5, "effective_density_of_conduction_states_at_300_K_per_cm3": 4.8e+19, "conduction_bottom_at": "zone-boundary point k = (0.5, 0.5, 0)", "distance_to_the_next_conduction_band_eV": 0.61, "hole_mass_mₑ": 2.2, "hole_masses_by_direction_mₑ": {"at 2° from a": 0.94, "along b": 4.0, "at 2° from the normal to the ab plane": 13}, "hole_density_of_states_mass_mₑ": 8.2, "effective_density_of_valence_states_at_300_K_per_cm3": 5.9e+20, "valence_top_at": "near k = (0.47, 0.35, −0.48)", "distance_to_the_next_valence_band_eV": 0.45}, "ground_state": {"method": "r²SCAN", "program": "dft", "energy_above_hull_meV_per_atom": 72, "magnetic_order": "none"}, "run_times": {"this_property": ["r²SCAN single point with band energies, 2 runs (10 atoms, 72 k-points): 6 s (bands at 1 k-point) and 13 s (bands at 121 k-points) on 4 vCPUs (AMD EPYC).", "r²SCAN single point with band energies, 4 runs (10 atoms, 72 k-points): from 5 s (bands at 266 k-points) to 7 s (bands at 320 k-points) on 16 vCPUs (AMD EPYC), summing to 25 s.", "BoltzTraP2, band interpolation and Boltzmann transport (10 atoms, 3 bands, 638 irreducible k-points): 9 s on 4 vCPUs (AMD EPYC).", "Together these used 8.5 vCPU-minutes."]}}